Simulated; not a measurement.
{"material": "amorphous Hf₅₇Ti₂₃Mg₂₀ oxide", "nominal_atomic_percent": {"Hf": 20.36, "Mg": 7.14, "O": 64.29, "Ti": 8.21}, "how_its_cells_were_made": "The learned potential PET-MAD-S 1.6 cooled 6 melts of about 98 atoms (starting temperature 4200 to 4500 K) at 93 to 98 K/ps, with its pressure corrected to DFT's, to 45% of their starting temperature, and then to 300 K in a few ps. VASP, in r²SCAN+rVV10 without spin, then relaxed each glass's atoms and volume at 0 K. Springs kept the hot anions from pairing. So fast a quench leaves more disorder than a real glass has, and the composition may really crystallise or unmix.", "cell": "Number 1 of 6. One cell's values scatter about the glass's.", "atoms_in_the_cell": {"Hf": 20, "Mg": 7, "O": 63, "Ti": 8}, "structure": {"method": "A learned potential's quench, last relaxed in r²SCAN+rVV10 by our DFT code.", "cubic_cell_side_angstrom": 10.471, "positions_angstrom": {"Hf": [[1.82, 8.47, 5.8], [8.82, 3.28, 4.04], [9.12, 7.73, 6.81], [6.93, 8.46, 2.09], [6.35, 3.11, 6.28], [2.03, 8.77, 1.48], [7.72, 5.22, 1.13], [6.69, 6.32, 5.08], [7.8, 0.28, 4.72], [9.07, 4.36, 8.83], [6.54, 2.13, 9.29], [5.88, 1.83, 2.62], [0.75, 4.96, 1.02], [4.65, 9.35, 4.24], [6.26, 9.73, 7.62], [9.93, 7.75, 3.48], [2.46, 1.86, 2.42], [0.84, 1.4, 10.13], [4.81, 4.86, 2.27], [9.02, 10.06, 9.22]], "Mg": [[9.66, 7.59, 0.26], [0.11, 1.95, 6.73], [4.59, 10.43, 0.19], [3.95, 4.79, 5.97], [1.4, 8.98, 9.07], [9.19, 2.63, 1.16], [4.9, 7.33, 10.47]], "O": [[6.96, 5.68, 9.74], [4.41, 2.87, 5.69], [4.4, 6.05, 8.96], [8.47, 6.93, 2.15], [2.21, 1.87, 6.86], [8.5, 9.14, 0.76], [2.65, 5.04, 7.46], [8.3, 9.63, 7.23], [4.23, 2.98, 2.64], [1.87, 3.63, 1.82], [2.03, 5.34, 9.93], [4.89, 5.5, 4.21], [4.66, 0.23, 8.65], [6.08, 9.95, 5.6], [0.51, 1.44, 1.75], [0.45, 6.59, 6.62], [9.47, 5.68, 10.4], [4.67, 4.22, 0.33], [1.32, 7.29, 4.18], [6.48, 1.36, 7.21], [10.21, 0.98, 8.4], [2.31, 8.06, 7.66], [2.6, 2.56, 9.69], [6.32, 10.3, 3.05], [6.73, 3.84, 2.38], [9.2, 1.64, 5.34], [0.03, 3.84, 7.48], [8.69, 6.93, 4.89], [8.42, 6.03, 7.75], [3.73, 7.64, 5.29], [6.88, 7.61, 6.61], [5.7, 1.55, 0.64], [3.33, 8.51, 2.94], [5.97, 8.06, 8.84], [0.49, 9.45, 2.72], [9.95, 8.24, 8.77], [7.13, 0.18, 9.3], [7.57, 3.41, 7.93], [3.17, 6.0, 2.16], [3.07, 10.09, 5.59], [2.13, 0.25, 8.93], [4.12, 0.83, 3.64], [0.6, 7.07, 1.61], [8.6, 9.37, 3.38], [9.41, 4.25, 2.23], [6.03, 6.39, 1.53], [6.11, 7.85, 3.85], [7.53, 4.41, 5.05], [10.36, 8.95, 5.58], [4.79, 2.99, 8.43], [2.76, 7.95, 10.22], [10.34, 4.17, 4.89], [7.84, 3.38, 10.4], [5.76, 5.23, 6.73], [0.46, 9.71, 0.18], [8.5, 1.46, 2.73], [9.22, 1.0, 0.21], [6.79, 2.05, 4.52], [1.77, 1.94, 4.28], [2.82, 0.26, 1.14], [2.37, 5.09, 4.9], [5.42, 8.91, 0.96], [0.04, 3.36, 10.23]], "Ti": [[3.17, 1.52, 5.26], [3.02, 6.53, 3.9], [3.66, 4.13, 9.44], [3.29, 1.44, 8.32], [0.91, 4.92, 6.19], [2.68, 6.5, 8.62], [6.48, 6.38, 8.18], [9.61, 10.47, 1.85]]}}, "density": {"method": "The volume that VASP's r²SCAN+rVV10 gave after the learned potential's quench.", "known_error": "It was 4% from the measured density (root mean square) in 45 oxide glasses and dense films.", "g_per_cm3": 7.42}, "thermal_conductivity": {"method": "Calculated by the harmonic theory of Allen and Feldman, in r²SCAN+rVV10 without spin, by our plane-wave PAW DFT code. That relaxed the cell's atoms again at its volume, to 0.003 eV/Å, and found its force constants by perturbation theory, at 500 eV and Γ. They were interpolated to 4×4×4 wavevectors, with the long-ranged forces of the Born charges. A mode's diffusivity sums its couplings to the others by the heat flux, and we gave that sum's delta function a Gaussian's standard deviation of 1.2 meV, which is four spacings of the lower half of the modes. The modes have Bose–Einstein statistics, and the structure is frozen at every temperature. Anharmonicity, the long free paths of sound waves, any electrons' heat and a film's interfaces are left out.", "known_error": "It usually reads low, and it failed its check on films. For about 55 bulk oxide glasses at room temperature, it gave a median 0.8 of the measured value, and 0.65 to 1.1 for eight in ten. About a quarter of those were measured as diffusivities, which we multiplied by our own heat capacities. For 19 oxide and nitride films the median was 0.8 too, but that range was 0.5 to 1.6, and it predicted the changes between one laboratory's films no better than assuming none. In–Zn and In–Ga–Zn oxides read 0.45 to 0.75, and no oxide of Hf or Zr could be checked. Other temperatures are nearly unchecked, and the cold values can be much lower still, as Si₃N₄'s was at 100 K.", "at_300_k_w_per_m_k": 0.929, "along_x_y_and_z_at_300_k_w_per_m_k": [0.87, 1.0, 0.912], "by_temperature_w_per_m_k": {"100 K": 0.425, "150 K": 0.609, "200 K": 0.75, "250 K": 0.854, "300 K": 0.929, "400 K": 1.02, "500 K": 1.08, "600 K": 1.11}}, "dielectric_response": {"method": "Perturbation theory in r²SCAN+rVV10 by our DFT code, on a shifted 2×2×2 mesh, with the ions' part from the harmonic modes at Γ. One soft mode can dominate that part in a cell.", "known_error": "These weren't themselves checked against measurements. In 356 oxide cells both constants were a median 2% above those of a method in VASP, whose static constant erred by about 25% against measured oxides. That one was 1.6 to 1.8 times too high for five of nine films with much La or Zr, and only 0.4 to 0.6 of the four highest measured constants, those of Nb₂O₅, SrTa₂O₆, LaLuO₃ and a bismuth borate.", "electronic_dielectric_constant": 4.44, "static_dielectric_constant": 20.6, "mean_born_charges_e": {"Hf": 5.06, "Mg": 2.15, "O": -2.43, "Ti": 4.59}}, "run_times": ["r²SCAN+rVV10 relaxation, perturbation theory with a field and Allen–Feldman sums in our DFT code (98 atoms): 756 s on 16 vCPUs (Intel Xeon)."]}